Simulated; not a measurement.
{"formula": "Sc2AsSe", "space_group": "Pmmn", "property": "plasma frequency and Fermi velocity", "method": {"name": "r²SCAN", "program": "The DFT code and BoltzTraP2 26.3.1", "known_error": "In our tests on 28 metals, its plasma frequencies missed the measured ones by 13% in the median and were mostly too high, most of all in the magnets Fe and FeSn, at 1.7 and 2.6 times the measured."}, "notes": ["BoltzTraP2 interpolated the bands from 10512 irreducible k-points. The sums over the Fermi surface are at 300 K, without spin–orbit coupling. The plasma frequency is Drude's, unscreened. All electrons are taken to have one mean free path λ, which isn't calculated. Correlations that make electrons heavier are left out."], "structure": {"origin_choice": 2, "cell": {"a": 3.868, "b": 5.461, "c": 7.762}, "sites": [["Sc", "2a", 0.25, 0.25, 0.1156], ["Sc", "2a", 0.25, 0.25, 0.6396], ["As", "2b", 0.25, 0.75, 0.1253], ["Se", "2b", 0.25, 0.75, 0.6211]], "relaxed_in": "r²SCAN", "starting_structure": "a calculated one from the Alexandria database"}, "values": {"plasma_frequency_eV": 4.09, "rms_fermi_velocity_1e5_m_per_s": 5.97, "resistivity_times_mean_free_path_1e-16_ohm_m2": 18.2, "lowest_plasma_frequency_eV": 3.25, "highest_plasma_frequency_eV": 4.79, "resistivity_times_mean_free_path_along_best_axis_1e-16_ohm_m2": 14.0, "resistivity_times_mean_free_path_along_worst_axis_1e-16_ohm_m2": 26.8}, "ground_state": {"method": "r²SCAN", "program": "dft", "energy_above_hull_meV_per_atom": 9, "magnetic_order": "none"}, "notes_on_the_results": {"notes": ["The plasma frequency is 4.79 eV along b, 4.08 along a and 3.25 along c, with a root mean square of 4.09. On their own k-mesh, these sums have 0.37 states per eV and atom at the Fermi level.", "The resistivity times λ is 14.0 × 10⁻¹⁶ Ω m² along b, 18.0 along a and 26.8 along c, with a harmonic mean of 18.2.", "The remaining notes are on the crystal's structure and ground state.", "The crystal lies 9 meV per atom above another structure of this formula, one from Alexandria in space group P6_3/mmc."]}, "run_times": {"this_property": ["r²SCAN single point with band energies (8 atoms, 280 k-points, bands at 90 k-points): 17 s on 4 vCPUs (AMD EPYC).", "r²SCAN single point with band energies, 15 runs (8 atoms, 280 k-points): from 11 s (bands at 220 k-points) to 47 s (bands at 2,102 k-points) on 16 vCPUs (AMD EPYC), summing to 6.5 min.", "BoltzTraP2, band interpolation and Boltzmann transport, 4 runs (8 atoms, 5 bands): from 4 s (220 irreducible k-points) to 11 s (1,404 irreducible k-points) on 4 vCPUs (Intel Xeon), summing to 25 s.", "BoltzTraP2, band interpolation and Boltzmann transport, 2 runs (8 atoms, 5 bands): 57 s (3,825 irreducible k-points) and 7.8 min (10,512 irreducible k-points) on 32 vCPUs (AMD EPYC).", "Together these used 6.4 vCPU-hours."]}}